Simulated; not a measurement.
{"formula": "Mn2CoPt9", "space_group": "P4/mmm", "property": "Bader charges", "method": {"name": "r²SCAN, with Bader's analysis of the density", "program": "our DFT code", "known_error": "In our tests on over 100 crystals, our DFT code's and VASP's mean charges of an element differed by 0.01 e in the median, and by about 0.3 e at most, in perchlorates, where our DFT code's match a calculation with all the electrons."}, "notes": ["Sites are numbered by element in the order of the structure's list, and are given only where an element's atoms differ by 0.05 e or more.", "A Bader charge is not an oxidation state: in a salt it's usually smaller, and in an alloy it also counts how the atoms share the space.", "Our own script averages the atoms' charges, and gives any maximum of the density on a bond between two like atoms of a non-metal or metalloid to those atoms.", "Electrons between the atoms, as in an electride, count as an atom's unless the density has a maximum there.", "The values leave out spin–orbit coupling.", "The remaining notes are on the crystal's structure and ground state.", "r²SCAN puts the magnetic metals Cr, Fe and Co too low in energy beside many of their compounds, so one that has been made can seem unstable, most of all where that element is among its competing phases.", "r²SCAN can give a metal moments that are too large, or that the real one lacks, and can choose the wrong order."], "caution": "The crystal's structure or ground state is in some doubt; see the notes after the results.", "values": {"mean_charges_e": {"Mn": 1.13, "Co": 0.8, "Pt": -0.34}, "charges_of_unlike_sites_e": {"Pt1": -0.24, "Pt2": -0.38, "Pt3": -0.38, "Pt4": -0.32}, "mean_basin_volumes_Å3": {"Mn": 9.5, "Co": 9.8, "Pt": 16.5}}, "structure": {"cell": {"a": 3.891, "c": 11.734}, "sites": [["Mn", "2g", 0, 0, 0.3334], ["Co", "1a", 0, 0, 0], ["Pt", "1c", 0.5, 0.5, 0], ["Pt", "2e", 0, 0.5, 0.5], ["Pt", "2h", 0.5, 0.5, 0.332], ["Pt", "4i", 0, 0.5, 0.1638]], "relaxed_in": "r²SCAN", "starting_structure": "a calculated one from the Alexandria database"}, "ground_state": {"method": "r²SCAN", "program": "our DFT code", "energy_above_hull_meV_per_atom": 4, "magnetic_order": "ferromagnetic", "kind_of_order_is_decided_in_this_method": false}, "notes_on_the_results": {"notes": ["The remaining notes are on the crystal's structure and ground state.", "The magnetic order is undecided, since the lowest states are too close to rank with confidence."]}, "run_times": {"this_property": ["Our DFT code, r²SCAN single point with Bader charges (12 atoms, 588 k-points, spin-polarised): 39 s on 16 vCPUs (Intel Xeon)."]}}